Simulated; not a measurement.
{"formula": "Zr2Cr3Ru", "space_group": "Cmcm", "property": "orbital make-up of the electronic states", "method": {"name": "r²SCAN, with Löwdin's projections of the states", "program": "our DFT code", "known_error": "In our tests on 61 crystals, our DFT code and VASP agreed within 0.05 eV on a centre and 1 point on a share nine times in ten, but another choice of orbitals often changes a share by 10 to 60% of itself, and typically moves a centre by 0.1 eV, or by 0.3 for an early metal's d and 0.7 for a metal's p."}, "notes": ["Our DFT code projects the states on free atoms' orbitals, made orthogonal by Löwdin's method, and our own script averages over energy, so counts and shares are approximate.", "A shell's centre is the mean energy of the middle 80% of its filled states, over all its element's atoms, and its marks are the means around their 10% and 90% points. Its count includes its share of the bonds, so a formally empty shell has one too.", "Energies are from the Fermi level, and states are counted down to −12 eV, or −17 for Zr 4d and Cr 3d. A shell may have gaps between its marks, so its centre is a mean and needn't be a level. Weight in a distant band can pull a mark far out, and the centre too.", "Densities of states are of both spins, and are converged to about 5%, except beside narrow peaks and in dips. Those at the Fermi level are averaged over about 0.1 eV, so beside a steep edge they take in its tail.", "The rest of the states lies in shells that aren't named, such as most elements' outer s, or in no orbital, as between the atoms. Most metals' empty p shells aren't projected on, so their neighbours' counts and shares take in part of that weight.", "The remaining notes are on the crystal's structure and ground state.", "r²SCAN puts the magnetic metals Cr, Fe and Co too low in energy beside many of their compounds, so one that has been made can seem unstable, most of all where that element is among its competing phases.", "r²SCAN can give a metal moments that are too large, or that the real one lacks, and can choose the wrong order."], "caution": "The crystal's structure or ground state is in some doubt; see the notes after the results.", "structure": {"cell": {"a": 5.356, "b": 8.4, "c": 8.698}, "sites": [["Zr", "8f", 0, 0.3314, 0.0639], ["Cr", "4c", 0, 0.8274, 0.25], ["Cr", "8g", 0.2473, 0.5847, 0.25], ["Ru", "4a", 0, 0, 0]], "relaxed_in": "r²SCAN", "starting_structure": "a guess, made by putting other elements into another crystal's structure, and relaxing or resizing it with learned potentials"}, "values": {"filled_shells": {"Zr 4d": {"electrons_per_atom": 3.0, "centre_eV": -1.97, "lower_mark_eV": -3.9, "upper_mark_eV": -0.5}, "Cr 3d": {"electrons_per_atom": 5.0, "centre_eV": -1.97, "lower_mark_eV": -3.6, "upper_mark_eV": -0.6}, "Ru 4d": {"electrons_per_atom": 7.4, "centre_eV": -2.59, "lower_mark_eV": -3.9, "upper_mark_eV": -0.9}}, "states_at_the_fermi_level_per_eV_per_atom": 0.63, "mean_states_per_eV_per_atom_in_ranges_from_the_fermi_level": {"−1.5 to 0 eV": 1.13, "−0.3 to 0 eV": 0.63, "0 to 0.3 eV": 0.69, "0 to 1.5 eV": 0.95}, "shares_at_the_fermi_level_percent": {"Cr 3d": 45, "Zr 4d": 29, "Ru 4d": 12, "the rest": 13}, "states_at_the_fermi_level_per_eV_per_atom_of_its_element": {"Zr 4d": 0.56, "Cr 3d": 0.57, "Ru 4d": 0.47}}, "ground_state": {"method": "r²SCAN", "program": "our DFT code", "energy_above_hull_meV_per_atom": 145, "magnetic_order": "ferrimagnetic"}, "notes_on_the_results": {"notes": ["Within 1.5 eV of the Fermi level the density of states, per eV and atom and averaged over about 0.1 eV, is highest (1.57) at the lower end of that range. Within 1.5 eV of the Fermi level it is lowest (0.62) at −0.10 eV.", "The remaining notes are on the crystal's structure and ground state.", "The crystal's relaxation began in space group P6_3/mmc with 12 atoms in the primitive cell, and didn't keep that symmetry.", "A non-collinear magnetic order, of which none was calculated, is likely to be lower."]}, "run_times": {"this_property": ["Our DFT code, r²SCAN single point with density of states (12 atoms, 256 k-points, 1,800-point k-mesh for the density of states, spin-polarised): 60 s on 16 vCPUs (AMD EPYC)."]}}